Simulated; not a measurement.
{"formula": "FeTe2", "space_group": "Pnnm", "property": "electric field gradients and quadrupole couplings", "method": {"name": "r²SCAN", "program": "dft", "known_error": "In our tests on 74 crystals, 83 quadrupole couplings of various elements lay typically 10% from the measured ones, and within 25% four times in five, though small ones can be far off."}, "notes": ["The gradients are for atoms at rest. Vzz is the tensor's principal value of largest size.", "Spin–orbit coupling is left out, which can move the gradients at and beside Te. In our tests it moved some heavy elements' by next to nothing, and Bi's in Bi₂Se₃ by over half."], "caution": "The crystal's structure or ground state is in some doubt; see the notes after the results.", "values": {"sites": {"Fe": {"Vzz_1e21_V_per_m2": -2.43, "asymmetry": 0.53, "Vzz_axis": "along c"}, "Te": {"Vzz_1e21_V_per_m2": 34.3, "asymmetry": 0.39}}}, "structure": {"cell": {"a": 5.246, "b": 6.246, "c": 3.88}, "sites": [["Fe", "2a", 0, 0, 0], ["Te", "4g", 0.2242, 0.363, 0]], "relaxed_in": "r²SCAN", "starting_structure": "a calculated one from the Materials Project"}, "measured": ["The measured asymmetry of the field gradient of its Fe atoms is 0.2 ± 0.1, at 4.2 K, by Mössbauer spectroscopy in a field, on a polycrystal (Stanek and Fornal, Nukleonika, 2004)."], "ground_state": {"method": "r²SCAN", "program": "dft", "energy_above_hull_meV_per_atom": 25, "magnetic_order": "none"}, "notes_on_the_results": {"notes": ["By Löwdin's projections, Fe's d orbitals hold 7.12 electrons, and dxy + dx²−y² − (dxz + dyz)/2 − dz² is −0.05, with z along the axis of Vzz. These counts move charge from anions to cations, so they compare only between sites with like neighbours, and to about 0.03 electron. A positive imbalance makes Vzz more positive, but uneven p orbitals, which aren't counted, often outweigh it.", "The remaining notes are on the crystal's structure and ground state.", "In r²SCAN, a gap as narrow as this crystal's is often half the real one, or less."]}, "run_times": {"this_property": ["r²SCAN single point with electric field gradients (6 atoms, 280 k-points): 6 s on 4 vCPUs (AMD EPYC).", "r²SCAN single point (6 atoms, 280 k-points): 13 s on 4 vCPUs (Intel Xeon).", "Together these used 76 vCPU-seconds."]}}